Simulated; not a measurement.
{"formula": "EuSiN2", "space_group": "I-42d", "property": "effective masses", "method": {"name": "r²SCAN without spin–orbit coupling or phonons, as the bare bands' conductivity masses, averaged over each edge's carriers at 300 K", "program": "The DFT code and BoltzTraP2 26.3.1", "known_error": "We have no test on magnets or on bands as narrow as its holes', whose masses depend strongly on the functional, and whose real carriers often hop as small polarons."}, "notes": ["A carrier's mass is the harmonic mean over directions.", "The distance to the next band is the least at one k-point, among the states within 0.1 eV of the edge.", "A density-of-states mass is that of one band with both spins which would hold as many carriers.", "Spin–orbit coupling on its heavy atoms can change the masses markedly.", "The moments are held in their order, which a real crystal may have lost at 300 K. Another order, even of nearly the same energy, can halve or double a heavy mass.", "r²SCAN puts europium's filled 4f states too high, so the holes here may be theirs where a real crystal's aren't.", "Coordinates of k are in the reciprocal axes of the conventional cell.", "The remaining notes are on the crystal's structure and ground state.", "r²SCAN can make the volume of a compound of divalent Eu 5% too small.", "r²SCAN puts europium's filled 4f states too high, so the real gap may be much wider than r²SCAN's.", "r²SCAN can choose the wrong magnetic order, or give one to a crystal that really has none."], "caution": "Some of these results are doubtful; see the notes after them.", "values": {"electron_mass_mₑ": 1.2, "electron_masses_by_direction_mₑ": {"in the ab plane": 1.2, "along c": 1.0}, "electron_density_of_states_mass_mₑ": 2.8, "effective_density_of_conduction_states_at_300_K_per_cm3": 1.2e+20, "conduction_bottom_at": "near k = (0.35, 0.35, 0.44)", "distance_to_the_next_conduction_band_of_its_spin_eV": 0.31, "distance_to_the_conduction_bottom_of_the_other_spin_eV": 0.84, "hole_mass_mₑ": 16, "hole_masses_by_direction_mₑ": {"in the ab plane": 16, "along c": 16}, "hole_density_of_states_mass_mₑ": 9.0, "effective_density_of_valence_states_at_300_K_per_cm3": 6.8e+20, "valence_top_at": "zone-boundary point k = (0, 0, 1)", "distance_to_the_next_valence_band_of_its_spin_eV": 0.0, "distance_to_the_valence_top_of_the_other_spin_eV": 2.25}, "structure": {"cell": {"a": 5.39, "c": 7.096}, "sites": [["Eu", "4a", 0, 0, 0], ["Si", "4b", 0, 0, 0.5], ["N", "8d", 0.3735, 0.25, 0.125]], "relaxed_in": "r²SCAN", "starting_structure": "a calculated one from the Open Quantum Materials Database"}, "ground_state": {"method": "r²SCAN", "program": "dft", "energy_above_hull_meV_per_atom": 41, "magnetic_order": "ferromagnetic"}, "notes_on_the_results": {"notes": ["Two bands of one spin meet at the valence top, to within 5 meV.", "The gap of these bands, 0.81 eV, is well under HSE06's, 2.59, so their edges may be other states than the real ones, or have other shapes.", "The remaining notes are on the crystal's structure and ground state.", "Another structure of this formula, one built by analogy with a form of SrSiN₂, in space group P2_1/c, lies 34 meV per atom below the crystal."]}, "run_times": {"this_property": ["r²SCAN single point with band energies, 3 runs (8 atoms, 8×8×8 k-mesh, spin-polarised): from 30 s (bands at 1 k-point) to 40 s (bands at 59 k-points) on 4 vCPUs (Intel Xeon), summing to 1.8 min.", "r²SCAN single point with band energies, 4 runs (8 atoms, 8×8×8 k-mesh, spin-polarised): from 14 s (bands at 246 k-points) to 20 s (bands at 320 k-points) on 16 vCPUs (Intel Xeon), summing to 66 s.", "BoltzTraP2, band interpolation and Boltzmann transport (8 atoms, 16 bands, 568 irreducible k-points): 44 s on 4 vCPUs (AMD EPYC).", "Together these used 28 vCPU-minutes."]}}